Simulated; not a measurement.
{"formula": "FeMo2S4", "space_group": "C2/c", "property": "electric field gradients and quadrupole couplings", "method": {"name": "r²SCAN", "program": "dft", "known_error": "In our tests on 74 crystals, none a known magnet or with a U, 83 quadrupole couplings lay typically 10% from the measured ones, but small ones can be far off, and in four salts with nearly degenerate d orbitals Fe's Mössbauer splittings were mostly 1.6 to 3 times too large."}, "notes": ["The gradients are for atoms at rest. Vzz is the tensor's principal value of largest size. A coupling is the size of eQVzz/h, for the isotope's tabulated quadrupole moment Q (Stone, IAEA, INDC(NDS)-0833, 2021). A site's number counts its element's sites in the structure's order.", "The gradients are those of the magnetic state, whose order, uneven filling of the orbitals or slight distortion can give a site a gradient or an asymmetry that the structure's symmetry forbids. Where it makes a site's atoms differ, the largest is given. An NQR line leaves out the hyperfine field of that order, which would split it.", "The remaining notes are on the crystal's structure and ground state.", "r²SCAN's large moments can open a gap in a chalcogenide or pnictide of Fe, Co or Ni that is really a metal, as FeSe is, though a real gap may also be over twice as wide.", "r²SCAN can choose the wrong magnetic order, or give one to a crystal that really has none.", "r²SCAN puts the magnetic metals Cr, Fe and Co too low in energy beside many of their compounds, so this crystal's energy above the hull may be too high."], "caution": "Some of these results are doubtful; see the notes after them.", "values": {"sites": {"Fe": {"Vzz_1e21_V_per_m2": 14.3, "asymmetry": 0.41}, "Mo1": {"Vzz_1e21_V_per_m2": -1.65, "asymmetry": 0.34, "isotope": "95Mo", "quadrupole_coupling_size_MHz": 0.878, "highest_NQR_line_MHz": 0.258}, "Mo2": {"Vzz_1e21_V_per_m2": -1.6, "asymmetry": 0.73, "isotope": "95Mo", "quadrupole_coupling_size_MHz": 0.853, "highest_NQR_line_MHz": 0.236}, "S1": {"Vzz_1e21_V_per_m2": -3.37, "asymmetry": 0.96, "Vzz_axis": "at 35° to its shortest bond (to Mo)", "isotope": "33S", "quadrupole_coupling_size_MHz": 5.65, "highest_NQR_line_MHz": 3.23}, "S2": {"Vzz_1e21_V_per_m2": -2.94, "asymmetry": 0.93, "Vzz_axis": "at 37° to its shortest bond (to Mo)", "isotope": "33S", "quadrupole_coupling_size_MHz": 4.94, "highest_NQR_line_MHz": 2.8}, "S3": {"Vzz_1e21_V_per_m2": 2.36, "asymmetry": 0.44, "Vzz_axis": "at 45° to its shortest bond (to Mo)", "isotope": "33S", "quadrupole_coupling_size_MHz": 3.95, "highest_NQR_line_MHz": 2.04}, "S4": {"Vzz_1e21_V_per_m2": -0.7, "asymmetry": 0.91, "Vzz_axis": "at 82° to its shortest bond (to Fe)", "isotope": "33S", "quadrupole_coupling_size_MHz": 1.17, "highest_NQR_line_MHz": 0.659}}}, "structure": {"cell": {"a": 11.9, "b": 6.557, "c": 13.024, "beta": 114.92}, "sites": [["Fe", "8f", 0.241, 0.1232, 0.2496], ["Mo", "8f", 0.0897, 0.1512, 0.9923], ["Mo", "8f", 0.0985, 0.4009, 0.4939], ["S", "8f", 0.0177, 0.1283, 0.1344], ["S", "8f", 0.0387, 0.3807, 0.6466], ["S", "8f", 0.2348, 0.133, 0.8872], ["S", "8f", 0.2471, 0.3797, 0.3948]], "relaxed_in": "r²SCAN", "starting_structure": "a measured one from the Crystallography Open Database"}, "ground_state": {"method": "r²SCAN", "program": "dft", "energy_above_hull_meV_per_atom": 69, "magnetic_order": "antiferromagnetic"}, "notes_on_the_results": {"notes": ["By Löwdin's projections, S1's p orbital along the axis of Vzz holds 1.54 electrons, and the two across it 1.46 each on average; S2's p orbital along the axis of Vzz holds 1.51 electrons, and the two across it 1.44 each on average; S3's p orbital along the axis of Vzz holds 1.50 electrons, and the two across it 1.57 each on average. These counts move charge from anions to cations, so they compare only between sites with like neighbours, and to about 0.03 electron. In our tests an imbalance of under 0.2 electron followed the gradient poorly.", "Where the asymmetry is near 1, Vzz's sign and axis say little.", "The remaining notes are on the crystal's structure and ground state.", "The crystal's relaxation began in space group Cc with 28 atoms in the primitive cell, and ended within 0.03 Å of the higher symmetry of space group C2/c."]}, "run_times": {"this_property": ["r²SCAN single point with electric field gradients (28 atoms, 100 k-points, spin-polarised): 2.0 min on 16 vCPUs (AMD EPYC).", "r²SCAN single point (28 atoms, 100 k-points, spin-polarised): 2.0 min on 16 vCPUs (AMD EPYC).", "Together these used 65 vCPU-minutes."]}}